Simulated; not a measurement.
{"formula": "CsSnI3", "space_group": "Pnma", "property": "relaxed structure and ground state", "method": {"name": "RPBE", "program": "dft", "in_general": "The crystal is relaxed with density functional theory in a plane-wave PAW code, using RPBE, a GGA functional, with spin. DFT starts from a learned potential's guess (PET-MAD or PET-OMat) where that lies near the starting structure, and from the starting structure too where the guess goes far. A few collinear magnetic orders are tried wherever a moment survives, and the relaxation keeps the starting symmetry unless such an order lowers it. All this is at 0 K, for perfectly ordered crystals, without zero-point energy, spin–orbit coupling, a Hubbard U or long-range dispersion forces.", "caveats": ["Spin–orbit coupling, which is left out, may narrow this gap. In our tests on 207 iodides, pooled over methods from PBE and r²SCAN to hybrids and G₀W₀, it took 0.2 eV off the gap in the median, and up to 0.5.", "Two forms have this group. This is the black perovskite, and the yellow form is calculated apart."]}, "structure": {"cell": {"a": 9.103, "b": 12.818, "c": 8.99}, "sites": [["Cs", "4c", 0.0426, 0.25, 0.5102], ["Sn", "4a", 0, 0, 0], ["I", "4c", -0.0059, 0.25, 0.0538], ["I", "8d", 0.2154, 0.5278, 0.2852]], "relaxed_in": "RPBE", "starting_structure": "a calculated one from the Materials Project", "before_relaxation": {"space_group": "Pnma", "cell": {"a": 8.678, "b": 12.624, "c": 8.73}, "sites": [["Cs", "4c", 0.005, 0.25, 0.4906], ["Sn", "4a", 0, 0, 0], ["I", "4c", 0.0004, 0.25, 0.0198], ["I", "8d", 0.2024, 0.5083, 0.2972]]}}, "values": {"volume_Å3_per_atom": 52.45, "density_g_per_cm3": 4.0, "formation_energy_eV_per_atom": -0.957, "band_gap_eV": 1.02, "least_direct_gap_eV": 1.02, "magnetic_order": "none"}, "notes_on_the_results": {"notes": ["Relaxed CsSnI₃: space group Pnma, 20 atoms in the primitive cell, 52.45 Å³ per atom, 4.00 g/cm³", "Neighbours: Cs has 10 I at 4.12 to 5.03 Å [2 more I at 5.35 Å]. Sn has 6 I (2 at 3.24 and 4 at 3.25 Å) [SnI₆ octahedron]. I1 has 2 Sn at 3.24 Å (163° apart) and 4 Cs (2 at 4.13 to 4.15 and 2 at 4.91 to 5.03 Å). I2 has 2 Sn at 3.25 Å (160° apart) and 3 Cs (1 at 4.12, 1 at 4.37 and 1 at 4.39 Å).", "DFT ends in this structure both from the starting structure and from a learned potential's guess.", "Formation energy: −0.957 eV per atom, from bcc Cs (space group Im-3m), grey Sn (space group Fd-3m) and solid I₂ (space group Cmce).", "Magnetism: no moments survive from a start with parallel spins.", "Band gap (RPBE): 1.02 eV, direct, at Γ. Spin–orbit coupling, which is left out, may narrow this gap. In our tests on 207 iodides, pooled over methods from PBE and r²SCAN to hybrids and G₀W₀, it took 0.2 eV off the gap in the median, and up to 0.5."]}, "run_times": {"this_calculation": ["RPBE single point, 2 runs (20 atoms, 18 k-points, spin-polarised): 2.3 min each on 4 vCPUs (Intel Xeon).", "RPBE relaxation, 3 runs (20 atoms): from 16 s (24 k-points, 6 steps) to 24 s (18 k-points, 6 steps) on 16 vCPUs, summing to 56 s.", "RPBE single point with band energies (20 atoms, 8 k-points, bands at 47 k-points): 28 s on 16 vCPUs (AMD EPYC).", "RPBE single point with band energies (20 atoms, 8 k-points, bands at 4 k-points): 67 s on 4 vCPUs (Intel Xeon).", "Together these used 45 vCPU-minutes."]}}